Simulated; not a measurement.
{"formula": "Hg3AsS4Cl", "space_group": "P6_3mc", "property": "relaxed structure and ground state", "method": {"name": "PBEsol", "program": "VASP 6.6.1", "in_general": "The crystal is relaxed with density functional theory in VASP, a plane-wave PAW code, using PBEsol, a GGA functional, with spin. DFT starts from a learned potential's guess (PET-MAD or PET-OMat) where that lies near the starting structure, and from the starting structure too where the guess goes far. A few collinear magnetic orders are tried wherever a moment survives, and the relaxation keeps the starting symmetry unless such an order lowers it. All this is at 0 K, for perfectly ordered crystals, without zero-point energy, spin–orbit coupling, a Hubbard U or long-range dispersion forces. VASP gives the energies, forces and stresses, and our own optimiser moves the atoms and the cell, with the stress corrected for the finite cutoff."}, "values": {"volume_Å3_per_atom": 23.91, "density_g_per_cm3": 6.48, "formation_energy_eV_per_atom": -0.271, "band_gap_eV": 1.39, "least_direct_gap_eV": 1.78, "magnetic_order": "none"}, "structure": {"cell": {"a": 7.443, "c": 8.972}, "sites": [["Hg", "6c", 0.4968, 0.5032, 0], ["As", "2a", 0, 0, 0.0202], ["S", "2b", "1/3", "2/3", 0.1402], ["S", "6c", 0.1491, 0.8509, 0.3816], ["Cl", "2b", "1/3", "2/3", 0.7131]], "relaxed_in": "PBEsol", "starting_structure": "a measured one from the Crystallography Open Database", "before_relaxation": {"space_group": "P6_3mc", "cell": {"a": 7.431, "c": 9.003}, "sites": [["Hg", "6c", 0.4959, 0.5041, 0], ["As", "2a", 0, 0, 0.0227], ["S", "2b", "1/3", "2/3", 0.1387], ["S", "6c", 0.1486, 0.8514, 0.3859], ["Cl", "2b", "1/3", "2/3", 0.7193]]}}, "measured": ["Measured at an unlisted temperature: a = 7.431 Å and c = 9.003 Å (Inorganic Chemistry, 2000; COD 4321633). The relaxed volume is the same. In the measured cell, the relaxed fractional coordinates put every atom within 0.04 Å of its measured place."], "notes_on_the_results": {"notes": ["Relaxed Hg₃AsS₄Cl: space group P6_3mc, 18 atoms in the primitive cell, 23.91 Å³ per atom, 6.48 g/cm³", "Neighbours: Hg has 3 S (1 at 2.45 and 2 at 2.52 Å) and 2 Cl at 2.91 and 3.33 Å. As has 3 S at 2.29 Å [AsS₃ trigonal pyramid]. S1 has 3 Hg at 2.45 Å. S2 has 1 As at 2.29 Å and 2 Hg at 2.52 Å. Cl has 6 Hg (3 at 2.91 and 3 at 3.33 Å). The shortest Hg–Hg distance is 3.65 Å and Hg–As 3.73 Å.", "The strongest bonds, judged by their lengths, form a three-dimensional network, which would be layers without the Hg–Cl bonds of 3.33 Å or more.", "Formation energy: −0.271 eV per atom, from solid Hg (space group R-3m), grey As (space group R-3m), orthorhombic S₈ (space group Fddd) and Cl₂ molecules.", "Magnetism: no moments survive from a start with parallel spins.", "Band gap (PBEsol): 1.39 eV, indirect, from K to a point near k = (0, 0, 0.3). The least direct gap is 1.78 eV, at a point near k = (0, 0, 0.3). Here k is in the reciprocal axes of the conventional cell."]}, "run_times": {"this_calculation": ["The learned potential PET-MAD, first guess at the structure, which DFT may not use (18 atoms): 10 s on 4 vCPUs (AMD EPYC).", "VASP, PBEsol single point (18 atoms, 18 k-points, spin-polarised, light settings): 47 s on 32 vCPUs (Intel Xeon).", "The learned potential PET-OMat, finite-difference Hessian to precondition DFT's relaxation, 2 runs (18 atoms): 10 to 14 s each on 4 vCPUs (AMD EPYC).", "VASP, PBEsol relaxation, 2 runs (18 atoms): 3.8 min (4×4×4 k-mesh, 3 steps) and 4.0 min (18 k-points, 5 steps) on 32 vCPUs (AMD EPYC).", "VASP, PBEsol single point with band energies (18 atoms, 3×3×3 k-mesh, bands at 50 k-points): 3.6 min on 32 vCPUs (AMD EPYC).", "Together these used 6.6 vCPU-hours."]}}